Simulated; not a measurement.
{"formula": "Hf3AsP2", "space_group": "P6_3/mmc", "property": "optical response and colour of a metal", "method": {"name": "r²SCAN", "program": "dft", "known_error": "In our tests on 21 metals, its reflectance near 633 nm missed the measured one by 4 percentage points in the median, but by 19 to 28 in copper, TiN and AuAl₂, and in an earlier test by 38 in VN."}, "notes": ["The spectrum is that of independent particles, without local fields or spin–orbit coupling. The free electrons' damping isn't calculated, but taken as 0.1 eV. The transitions between bands are smeared by 0.1 eV, and their lifetimes, which would smooth peaks and dips, are left out.", "A reflectance is a flat surface's at normal incidence, and the colour is that of its mirror reflection in daylight. They and ε are means over polarisations. The film is free-standing and has that mean ε, and the sunlight is AM1.5G. The sphere is far smaller than the wavelength, and a value for a range is a mean over photon energy.", "The lowest plasmon is taken as the first energy at which ε₁ rises through zero with an ε₂ under 2, or under 5 if that zero is sharp. The strongest peak of energy loss can lie far higher. Over 8 eV ε₁ often grazes zero, so the plasmon can be many eV wide, and another zero could have counted. Its energy hasn't been tested against measurement."], "values": {"unscreened_plasma_energy_of_free_electrons_eV": 4.23, "least_unscreened_plasma_energy_over_polarisations_eV": 4.06, "polarisation_of_plasmon_and_onset": "along c", "lowest_plasmon_eV": 19.68, "interband_onset_eV": null, "reflectance_percent": {"450 nm": 35, "550 nm": 52, "633 nm": 59, "650 nm": 61}, "permittivity_at_633_nm": {"ε1": -7.1, "ε2": 13}, "interband_ε2": {"0.5 eV": 86, "0.75 eV": 55, "1 eV": 34, "1.25 eV": 30, "1.5 eV": 26, "2 eV": 13, "3 eV": 8.5, "5 eV": 10}, "plasmonic_quality_−ε1/ε2_at_633_nm": 0.53, "colour_CIELAB": {"L*": 77, "a*": 0, "b*": 17, "C*": 17}, "sunlight_absorbed_by_an_opaque_piece_percent": 40, "daylight_through_a_10_nm_film_percent": 37, "width_of_hyperbolic_range_eV": 0.0, "absorption_of_a_small_sphere_in_water_um2_per_um3": {"400 to 700 nm": 23, "700 to 1350 nm": 5.1}, "mean_interband_ε2_from_800_to_2500_nm": 42}, "structure": {"cell": {"a": 3.728, "c": 18.386}, "sites": [["Hf", "2a", 0, 0, 0], ["Hf", "4f", "1/3", "2/3", 0.1575], ["As", "2b", 0, 0, 0.25], ["P", "4f", "1/3", "2/3", 0.5807]], "relaxed_in": "r²SCAN", "starting_structure": "a calculated one from the Alexandria database"}, "ground_state": {"method": "r²SCAN", "program": "dft", "energy_above_hull_meV_per_atom": 53, "magnetic_order": "none"}, "notes_on_the_results": {"notes": ["The free electrons' plasma energy is 4.23 eV (4.1 across c and 4.5 along c). The plasmon is given for light polarised along c, where the crystal conducts best. That polarisation's ε₁ first rises through zero at 2.73 eV, but with an ε₂ of 7.1 that is too damped to count as a plasmon. The lowest zero that is sharp, or has little loss, is the plasmon at 19.68 eV.", "Up to 8 eV, the mean ε₂ of the transitions between bands has a local peak of 11 at 5.4 eV. For light polarised along c, the ε₂ of the transitions between bands is already over 1 at 0.3 eV, the lowest energy that is looked at, so no onset is given. A clear window, in which it stays under 1 just above the plasmon, is looked for only where the plasmon lies under 5 eV.", "At 633 nm, by axis, ε is −4.6 + 13i across c and −12 + 15i along c. Depending on the polarisation, it reflects 55% across c and 68% along c, a contrast of 13 points.", "Between 0.5 and 5 eV, a small sphere of it in water absorbs with its most prominent peak at 2.58 eV, where its cross-section for each volume is 31 μm² per μm³ and ε is −2.2 + 7.2i for the polarisation that absorbs most. By 5 eV that cross-section has risen further, to 39. The sphere's plasmon needs ε₁ near −3.5 and a small ε₂.", "From 5.52 eV to 5.86 eV, ε₁ is negative for one polarisation and positive for another, and that is the widest of several such stretches. But to count as hyperbolic it has to be larger in size than ε₂ in both, and no such range is 0.05 eV wide. Within that stretch it comes nearest at 5.70 eV, where ε is −0.70 + 10i across c and 0.75 + 11i along c."]}, "run_times": {"this_property": ["r²SCAN single point with independent-particle optics (12 atoms, 432 k-points, 201 bands, k·p interpolation between the k-points): 4.0 min on 4 vCPUs (Intel Xeon)."]}}